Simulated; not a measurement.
{"material": "amorphous SiO₂/largely crystalline HfO₂ with an oxide layer of 75% Sn and 25% Ti", "family": "dipole layers between amorphous silica and largely crystalline hafnia", "design": {"dopant": "Ti", "codopant": "Sn", "share": 75}, "added_cations_1e14_per_cm2": {"Sn": 5.44, "Ti": 1.81}, "method": "Learned potentials made this structure. NEP89 quenched the two films, and PET-MAD relaxed them, and then, with every mass set to 25 u, melted the middle of the stack at 5000 K, held it at 3200 K for 4.5 ps, cooled it to 1400 K in 9 ps and then to 100 K, and relaxed it. r²SCAN at 500 eV (PAW, Γ point, dipole correction) then relaxed it for up to 12 steps, towards 0.12 eV/Å. Atoms tagged 0 stayed where the potentials put them, and those tagged 2 moved as one body. The undoped stacks' and crystalline oxides' values were calculated beforehand in the DFT code, with the same PAW files. A threshold shift is the vacuum step of a blank, which is the same stack with a layer of HfO₂, less this stack's.", "check_against_measurements": "This method missed its check: for six elements, differences between mean shifts were 0.32 V off, where 0.25 was allowed and predicting no change gives 0.44. That supports a large change's direction, and not its size. The other quantities are unchecked. No measured shift was compared for Sn. Measured with Ti alone, in other stacks: about +0.25 V for 1 nm of its oxide (Maeng et al., Applied Physics Letters 96, 082905, 2010).", "limits": "There is no silicon channel, gate metal or fixed charge, and the layer was put at the interface by hand. The potentials have no explicit long-range electrostatics. PET-MAD's energies favour large dipoles more than r²SCAN's do, so it probably exaggerates differences between layers. The slab's free faces can set its gap. The melt's height is fixed by an assumed volume for each oxide, which the added thickness mostly repeats.", "note": "This is one small glass. Its step scatters from glass to glass by 0.6 to 1.2 V, depending on the layer, so only the mean of many is a prediction. A state's shares are as the DFT code divides it among the atoms, and another division would give other shares.", "zero_of_the_shifts": "The blank only adds HfO₂ to HfO₂, which should shift nothing, yet its vacuum step lies 0.26 ± 0.05 V from that of the stack with no layer, for an unknown cause. So the zero of these shifts is unsure by about that much, and those from the blank were mostly more negative than the measured ones. This layer's mean shift is negative from the blank and positive from the stack with no layer, so the calculation doesn't show which way it moves a threshold.", "threshold_shift_of_all_cells_V": {"mean": -0.177, "standard_error": 0.064, "cells": 120, "mean_from_the_stack_with_no_layer": 0.059}, "r2SCAN": {"vacuum_step_hafnia_less_silica_eV": -0.865, "slab_gap_eV": 1.975, "highest_filled_state_shares": {"O": 0.96, "Si": 0.0, "Hf": 0.04, "Sn": 0.0, "Ti": 0.0}, "lowest_empty_state_shares": {"O": 0.51, "Si": 0.04, "Hf": 0.01, "Sn": 0.39, "Ti": 0.06}, "threshold_shift_V": 0.318, "largest_force_left_eV_per_angstrom": 0.84, "dopants": {"Sn": {"effective_coordination_number": 4.63, "oxygen_bond_angstrom": 2.002, "share_of_its_oxygens_on_Si": 0.56, "share_of_its_oxygens_on_Hf": 0.28}, "Ti": {"effective_coordination_number": 4.01, "oxygen_bond_angstrom": 1.867, "share_of_its_oxygens_on_Si": 0.11, "share_of_its_oxygens_on_Hf": 0.44}}, "Si_O_Si_bridges": 41, "oxygens_on_one_Si": 15, "O_O_bonds": 0}, "structure_from_the_learned_potentials": {"cell_angstrom": [10.5, 10.5, 29.0], "elements": "O O Si Si O O O O O Si O O O Si Si Si O O Si O Si O O Si O Si O Si O O O O O O O Si Si O Si O Si Si Si O O O Si Si O Si O O O O Si O O Si O O O O O O Si O O O O O Si O Hf O O O O Hf Hf Hf O O O O O Hf O Hf O Hf O O O O Hf Hf O O Hf O O O Hf Hf Hf O O O O Hf O O Hf O O Hf Hf O O O O O O O O Hf O Hf O O O O Hf O O O Hf Hf O Hf O O Hf O O O Sn Sn Sn O Sn Ti Sn O O O O O O O O O O Sn O Ti O O", "tags": "010111000101001111101011001110110110000000100001010000011011101101010011221212221111212121112222121211121222112221121122122111121112122122211212111111111111111111111111", "positions_angstrom": [[4.548, 9.423, 6.156], [9.938, 3.501, 9.177], [1.286, 8.733, 8.766], [0.74, 2.632, 9.597], [5.404, 1.775, 14.812], [3.277, 0.704, 10.327], [8.358, 1.677, 8.327], [8.595, 7.397, 7.62], [8.01, 4.345, 7.432], [4.724, 6.333, 10.14], [7.079, 8.586, 5.667], [0.716, 1.532, 10.794], [4.397, 6.359, 8.543], [4.321, 5.8, 7.047], [4.413, 8.119, 12.414], [5.208, 7.846, 17.017], [9.099, 8.526, 10.227], [7.423, 3.622, 10.538], [7.643, 5.204, 10.775], [0.946, 1.65, 8.309], [9.343, 7.298, 9.145], [2.76, 8.645, 8.078], [5.854, 1.145, 9.529], [3.097, 9.882, 13.481], [8.089, 6.135, 5.441], [7.242, 4.876, 6.087], [8.408, 0.636, 15.365], [4.315, 1.684, 9.601], [4.543, 9.745, 12.709], [6.336, 0.711, 5.185], [4.383, 7.785, 10.838], [3.691, 5.361, 10.886], [6.229, 2.314, 7.224], [8.051, 5.363, 12.374], [2.894, 3.03, 12.431], [0.662, 1.818, 6.698], [0.393, 9.435, 6.091], [3.767, 2.085, 8.159], [6.037, 2.273, 5.626], [2.039, 2.406, 6.122], [8.977, 3.139, 7.896], [6.831, 1.205, 8.225], [1.812, 0.352, 10.955], [0.237, 0.528, 5.792], [6.647, 10.227, 7.604], [4.456, 2.57, 5.486], [3.451, 2.866, 6.741], [9.204, 8.701, 11.891], [1.895, 8.942, 5.649], [3.141, 3.868, 11.09], [9.952, 2.892, 6.613], [6.951, 3.549, 5.115], [3.434, 4.455, 7.023], [9.718, 8.455, 5.498], [8.378, 7.651, 6.033], [4.48, 3.022, 10.497], [1.952, 3.639, 9.971], [3.227, 8.516, 6.504], [10.358, 7.695, 12.441], [1.856, 5.299, 12.742], [1.974, 0.106, 12.56], [3.613, 6.975, 6.176], [3.715, 8.16, 16.56], [6.274, 6.01, 10.374], [6.135, 9.835, 6.106], [8.795, 5.952, 9.866], [0.512, 7.299, 8.942], [6.248, 8.182, 15.853], [0.296, 9.447, 7.704], [5.799, 5.492, 6.481], [7.218, 4.54, 13.556], [1.376, 9.5, 10.182], [1.443, 0.15, 22.355], [5.278, 8.904, 21.876], [1.294, 7.127, 20.316], [0.074, 0.154, 23.828], [3.942, 6.592, 19.753], [9.28, 1.899, 23.456], [1.442, 7.15, 22.354], [9.28, 8.898, 23.458], [0.183, 8.743, 17.562], [7.746, 1.933, 18.819], [9.095, 3.672, 20.525], [9.118, 6.254, 16.697], [5.323, 7.153, 23.834], [5.698, 5.59, 19.638], [8.135, 0.149, 23.884], [2.197, 5.507, 19.423], [2.555, 1.9, 22.072], [9.269, 5.522, 19.959], [2.367, 5.665, 17.513], [4.037, 0.446, 19.774], [0.075, 7.152, 23.829], [8.134, 3.65, 23.882], [4.027, 8.898, 23.459], [6.691, 7.15, 22.36], [8.022, 9.3, 17.603], [0.028, 5.406, 21.871], [9.41, 1.845, 19.806], [7.803, 1.9, 22.072], [0.202, 5.332, 18.675], [5.471, 8.717, 18.422], [3.907, 1.699, 16.325], [1.442, 3.65, 22.355], [4.074, 8.977, 19.831], [8.134, 7.149, 23.885], [5.323, 0.152, 23.833], [7.804, 5.401, 22.071], [7.621, 5.318, 18.831], [2.329, 1.726, 19.222], [7.805, 8.899, 22.072], [5.323, 3.652, 23.834], [4.027, 5.399, 23.46], [5.787, 4.203, 12.886], [7.783, 3.105, 14.066], [4.028, 1.898, 23.461], [7.669, 8.994, 19.499], [6.63, 7.24, 20.317], [0.028, 8.904, 21.872], [5.277, 5.404, 21.877], [3.958, 2.598, 18.239], [0.074, 3.651, 23.827], [2.882, 3.651, 23.882], [6.572, 0.041, 20.261], [8.823, 8.366, 14.95], [5.797, 1.76, 19.202], [5.946, 3.652, 20.129], [6.692, 0.149, 22.361], [2.423, 8.85, 18.75], [5.629, 6.271, 17.498], [9.282, 10.233, 19.858], [2.883, 0.149, 23.883], [0.587, 6.089, 16.695], [0.028, 1.905, 21.87], [2.556, 8.9, 22.068], [1.392, 0.142, 20.302], [9.279, 5.4, 23.457], [6.691, 3.65, 22.36], [5.276, 1.905, 21.876], [2.045, 9.289, 16.664], [5.807, 1.193, 17.186], [2.882, 7.15, 23.882], [0.404, 8.913, 19.642], [2.555, 5.4, 22.07], [3.095, 10.369, 14.991], [7.188, 5.708, 14.742], [9.957, 0.754, 14.03], [1.729, 3.666, 13.953], [7.402, 5.396, 16.816], [2.066, 3.633, 20.19], [1.146, 6.862, 13.632], [9.22, 9.435, 16.289], [7.101, 7.68, 14.154], [2.841, 8.191, 13.161], [2.501, 0.643, 17.376], [0.44, 2.052, 18.641], [1.262, 7.627, 15.457], [0.202, 2.464, 13.648], [7.71, 8.331, 12.404], [0.37, 10.233, 15.491], [5.359, 7.212, 13.285], [9.204, 7.632, 19.821], [2.808, 3.036, 15.449], [6.333, 2.455, 11.957], [9.556, 10.235, 12.371], [6.899, 1.958, 15.701], [6.855, 3.555, 16.57], [0.634, 5.102, 14.992]]}, "structure_after_r2SCAN": {"cell_angstrom": [10.5, 10.5, 29.0], "elements": "O O Si Si O O O O O Si O O O Si Si Si O O Si O Si O O Si O Si O Si O O O O O O O Si Si O Si O Si Si Si O O O Si Si O Si O O O O Si O O Si O O O O O O Si O O O O O Si O Hf O O O O Hf Hf Hf O O O O O Hf O Hf O Hf O O O O Hf Hf O O Hf O O O Hf Hf Hf O O O O Hf O O Hf O O Hf Hf O O O O O O O O Hf O Hf O O O O Hf O O O Hf Hf O Hf O O Hf O O O Sn Sn Sn O Sn Ti Sn O O O O O O O O O O Sn O Ti O O", "tags": "010111000101001111101011001110110110000000100001010000011011101101010011221212221111212121112222121211121222112221121122122111121112122122211212111111111111111111111111", "positions_angstrom": [[4.548, 9.423, 6.156], [9.907, 3.508, 9.188], [1.286, 8.733, 8.766], [0.746, 2.689, 9.563], [5.536, 1.856, 13.821], [3.264, 0.744, 10.285], [8.358, 1.677, 8.327], [8.595, 7.397, 7.62], [8.01, 4.345, 7.432], [4.794, 6.445, 10.079], [7.079, 8.586, 5.667], [0.74, 1.617, 10.775], [4.397, 6.359, 8.543], [4.321, 5.8, 7.047], [4.518, 8.308, 12.203], [5.258, 7.975, 16.703], [9.065, 8.539, 10.077], [7.129, 3.716, 10.665], [7.615, 5.272, 10.673], [0.946, 1.65, 8.309], [9.352, 7.266, 9.088], [2.76, 8.645, 8.078], [5.866, 1.225, 9.557], [3.164, 9.968, 13.279], [8.089, 6.135, 5.441], [7.242, 4.876, 6.087], [8.437, 0.833, 14.96], [4.32, 1.755, 9.625], [4.585, 9.931, 12.474], [6.336, 0.711, 5.185], [4.429, 7.932, 10.65], [3.836, 5.444, 10.873], [6.229, 2.314, 7.224], [8.051, 5.61, 12.221], [2.936, 3.087, 12.452], [0.662, 1.818, 6.698], [0.393, 9.435, 6.091], [3.767, 2.085, 8.159], [6.037, 2.273, 5.626], [2.039, 2.406, 6.122], [8.977, 3.139, 7.896], [6.831, 1.205, 8.225], [1.794, 0.402, 10.879], [0.237, 0.528, 5.792], [6.647, 10.227, 7.604], [4.456, 2.57, 5.486], [3.451, 2.866, 6.741], [9.262, 8.761, 11.701], [1.895, 8.942, 5.649], [2.923, 4.157, 11.2], [9.952, 2.892, 6.613], [6.951, 3.549, 5.115], [3.434, 4.455, 7.023], [9.718, 8.455, 5.498], [8.378, 7.651, 6.033], [4.396, 3.061, 10.609], [1.915, 3.759, 9.956], [3.227, 8.516, 6.504], [10.379, 7.681, 12.199], [1.864, 5.231, 12.311], [1.944, 0.192, 12.501], [3.613, 6.975, 6.176], [3.769, 8.214, 16.208], [6.352, 6.202, 10.252], [6.135, 9.835, 6.106], [8.828, 5.882, 9.763], [0.512, 7.299, 8.942], [6.278, 8.49, 15.587], [0.296, 9.447, 7.704], [5.799, 5.492, 6.481], [7.197, 4.849, 13.38], [1.365, 9.523, 10.168], [1.458, 0.245, 21.991], [5.292, 9.0, 21.512], [1.312, 7.23, 19.956], [0.089, 0.249, 23.464], [3.943, 6.666, 19.361], [9.294, 1.995, 23.092], [1.457, 7.245, 21.99], [9.294, 8.994, 23.094], [0.247, 8.616, 17.2], [7.685, 1.972, 18.43], [9.082, 3.757, 20.168], [9.112, 6.369, 16.393], [5.338, 7.248, 23.47], [5.677, 5.697, 19.337], [8.149, 0.245, 23.52], [2.187, 5.623, 19.045], [2.569, 1.995, 21.708], [9.292, 5.613, 19.67], [2.338, 5.88, 17.14], [4.049, 0.553, 19.42], [0.09, 7.248, 23.465], [8.149, 3.746, 23.519], [4.042, 8.994, 23.095], [6.706, 7.246, 21.996], [8.085, 9.451, 17.295], [0.042, 5.501, 21.507], [9.356, 1.939, 19.457], [7.817, 1.996, 21.708], [0.192, 5.464, 18.33], [5.478, 8.837, 18.105], [3.833, 1.764, 16.031], [1.457, 3.746, 21.991], [4.098, 9.107, 19.541], [8.149, 7.244, 23.521], [5.338, 0.247, 23.469], [7.818, 5.496, 21.707], [7.612, 5.368, 18.542], [2.294, 1.82, 18.919], [7.82, 8.995, 21.708], [5.338, 3.747, 23.47], [4.041, 5.495, 23.096], [5.632, 4.715, 12.965], [7.628, 3.292, 13.535], [4.042, 1.994, 23.097], [7.68, 9.092, 19.183], [6.627, 7.34, 19.953], [0.043, 9.0, 21.508], [5.291, 5.5, 21.513], [4.032, 2.631, 17.875], [0.089, 3.747, 23.463], [2.897, 3.746, 23.519], [6.557, 0.129, 19.903], [8.94, 8.532, 14.689], [5.782, 1.883, 18.888], [5.919, 3.726, 19.76], [6.707, 0.244, 21.997], [2.457, 8.953, 18.412], [5.695, 6.401, 17.142], [9.295, 10.325, 19.532], [2.897, 0.245, 23.519], [0.562, 6.42, 16.422], [0.042, 2.0, 21.506], [2.571, 8.996, 21.704], [1.417, 0.225, 19.938], [9.294, 5.495, 23.093], [6.706, 3.746, 21.996], [5.291, 2.001, 21.512], [2.132, 9.352, 16.389], [5.808, 1.344, 16.431], [2.896, 7.245, 23.518], [0.412, 8.991, 19.336], [2.569, 5.496, 21.706], [3.213, 10.457, 14.784], [7.283, 5.942, 14.579], [10.084, 0.8, 13.739], [1.643, 3.763, 13.837], [7.44, 5.464, 16.572], [2.102, 3.734, 19.789], [1.29, 6.907, 13.273], [9.336, 9.543, 16.058], [7.177, 7.9, 13.974], [2.936, 8.287, 12.904], [2.486, 0.752, 17.077], [0.409, 2.112, 18.308], [1.337, 7.838, 15.03], [0.068, 2.648, 13.562], [7.751, 8.572, 12.248], [0.427, 10.445, 15.319], [5.459, 7.43, 13.093], [9.205, 7.727, 19.47], [2.835, 3.207, 15.257], [5.863, 2.927, 12.175], [9.716, 10.283, 12.112], [6.974, 2.058, 15.162], [7.105, 3.608, 16.092], [0.727, 5.393, 14.63]]}, "run_times": ["melt and quench of 2 cells with the learned potential PET-MAD, 64 runs (168 atoms): 2,033 to 5,583 s each on 4 vCPUs (AMD EPYC, Intel Xeon).", "r²SCAN relaxation, 127 runs (168 atoms): 109 to 1,089 s each on 16 vCPUs (AMD EPYC, Intel Xeon).", "HSE06 single point, 3 runs (168 atoms): 490 to 1,494 s each on 16 vCPUs (AMD EPYC, Intel Xeon)."]}